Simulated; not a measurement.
{"formula": "TlOsBr6", "space_group": "C2/c", "property": "refractive index and optical absorption", "method": {"name": "r²SCAN+rVV10 by independent particles, moved to HSE06's gap, without excitons, local fields, phonons or spin–orbit coupling", "program": "dft", "known_error": "We have no test on magnets, and in our tests on 54 other crystals with direct gaps over 1.2 eV, it missed the refractive index measured below the gap by 3% on average."}, "notes": ["Spin–orbit coupling, which is left out, may change the gap and this spectrum.", "The onsets share the error of HSE06's gap. In our one test on a magnet of a 4d or 5d metal HSE06's gap was about 2 eV wider than the measured one, and in 44 magnetic insulators of 3d metals it missed by 0.7 eV on average.", "The remaining notes are on the crystal's structure and ground state.", "Without a U, the gap in r²SCAN+rVV10 of a compound with moments on an open d shell can be several times too narrow.", "With spin–orbit coupling a gap in r²SCAN+rVV10 is usually too narrow, so it needn't be nearer the real one than the gap without.", "The magnetic orders were compared without spin–orbit coupling, which is strong on Os, and can change which is lowest.", "r²SCAN+rVV10 can choose the wrong magnetic order, or give one to a crystal that really has none."], "caution": "Some of these results are doubtful; see the notes after them.", "structure": {"cell": {"a": 10.113, "b": 8.607, "c": 11.22, "beta": 94.82}, "sites": [["Tl", "4e", 0, 0.5146, 0.25], ["Os", "4c", 0.25, 0.25, 0], ["Br", "8f", 0.0262, 0.1737, 0.9194], ["Br", "8f", 0.1882, 0.2066, 0.2066], ["Br", "8f", 0.1834, 0.4745, 0.5072]], "relaxed_in": "r²SCAN+rVV10", "starting_structure": "a calculated one from the Alexandria database"}, "values": {"refractive_index_at_long_wavelengths": 2.8, "electronic_permittivity": 7.87, "refractive_index_at_589_nm": 2.35, "refractive_index_at_589_nm_by_polarisation": {"at 5° from a": 2.29, "along b": 2.2, "nearly perpendicular to the ab plane": 2.61}, "birefringence_at_long_wavelengths": 0.123, "birefringence_at_589_nm": 0.417, "abbe_number": null, "onset_of_direct_absorption_at_1_per_μm_eV": 1.24, "onset_above_band_gap_eV": 0.13, "onset_of_direct_absorption_at_10_per_μm_eV": 1.42, "direct_absorption_at_589_nm_per_μm": 27, "efficiency_of_an_ideal_solar_cell_0.5_μm_thick_by_direct_absorption_percent": 30.1}, "ground_state": {"method": "r²SCAN+rVV10", "program": "dft", "energy_above_hull_meV_per_atom": 0, "magnetic_order": "antiferromagnetic"}, "notes_on_the_results": {"notes": ["Every transition is moved up by 0.56 eV, which makes the least direct gap 1.11 eV, as in HSE06. That is also its band gap.", "The transition across r²SCAN+rVV10's least direct gap is weak: its Kane energy 2|p|²/m is 0.08 eV, as a mean over polarisations. The first transition at that point whose mean Kane energy is 1 eV or more lies 2.59 eV higher.", "Some polarisation reaches 1 per μm at 1.13 eV, and at 1.26 eV all of them do, a spread of 0.13 eV. The first polarisation lies at 41° from a and the last at 29° from c, 74° apart.", "Up to 8 eV, the mean ε₂, smoothed by 0.1 eV, has peaks of 9.6 at 1.6 eV, 4.3 at 4.4 eV and 8.0 at 6.5 eV.", "Light of 589 nm lies above the direct gap, so the index there is the real part of a complex one, which we haven't tested and which can change fast with the wavelength. The mean index doesn't rise from 656 nm to 486, where it is 2.68 and 1.72, so it has no Abbe number.", "Sunlight (AM1.5G) offers 44.1 mA/cm² above the band gap of 1.11 eV, of which a film 500 nm thick on a mirror, with no reflection at its front, absorbs 40.3. With only the radiative loss of a perfect absorber with that gap, a film's efficiency would be 30.1%. That is as uncertain as the absorption near the edge.", "The shift exceeds the gap that it corrects, so the strength of the absorption near the edge is uncertain. Where that absorption is strong, the index is uncertain too, even at long wavelengths. In a magnet one shift for all transitions is crude, and those within an ion's own shell, which colour many such crystals, are missing. With Tl, spin–orbit coupling could lower the edge by anything from almost nothing to about 1.2 eV, and no value from this spectrum is corrected for that. If p, d or f levels of Tl and Os form a band edge, spin–orbit coupling mixes them, which can brighten a weak or forbidden transition, though not one that parity forbids, and can shrink the spread between polarisations.", "The remaining notes are on the crystal's structure and ground state.", "The ground state's band edges weren't searched for again with spin–orbit coupling, so its gap with that may be too wide."]}, "run_times": {"this_property": ["HSE06 single point with band energies (32 atoms, 8 k-points, bands at 5 k-points, spin-polarised): 2.1 min on 32 vCPUs (Intel Xeon).", "r²SCAN+rVV10 single point with independent-particle optics (32 atoms, 48 k-points, 24-point k-mesh for the optics, 331 bands, k·p interpolation between the k-points, spin-polarised): 4.3 min on 16 vCPUs (Intel Xeon).", "r²SCAN+rVV10 single point with independent-particle optics (32 atoms, 48 k-points, 1 k-point for the optics, 71 empty bands, spin-polarised): 2.9 min on 16 vCPUs (Intel Xeon).", "Together these used 3.1 vCPU-hours."]}}